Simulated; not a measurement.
{"material": "amorphous Ge₂₅Se₇₅", "nominal_atomic_percent": {"Ge": 25.0, "Se": 75.0}, "how_its_cells_were_made": "A learned potential (a NEP) cooled 6 melts of about 100 atoms (starting temperature 1200 K) at 0.7 K/ps, under 0.3 GPa, and another, PET-MAD, annealed them. VASP, in r²SCAN+rVV10 without spin, then relaxed each glass's atoms and volume at 0 K. The melts were cooled under a load, which was chosen to bring six trial glasses near their measured densities. So fast a quench leaves more disorder than a real glass has, and the composition may really crystallise or unmix.", "cell": "Number 2 of 6. One cell's values scatter about the glass's.", "atoms_in_the_cell": {"Ge": 25, "Se": 75}, "structure": {"method": "A learned potential's quench, last relaxed in r²SCAN+rVV10 by our DFT code.", "cubic_cell_side_angstrom": 14.435, "positions_angstrom": {"Ge": [[9.4, 6.8, 3.68], [13.66, 4.62, 6.32], [0.33, 13.4, 6.71], [4.89, 14.2, 6.0], [10.75, 13.87, 1.28], [7.62, 13.1, 13.99], [11.67, 2.73, 0.2], [5.23, 2.74, 8.32], [1.61, 5.51, 8.66], [2.16, 3.2, 13.75], [11.87, 1.35, 6.85], [7.46, 9.45, 5.09], [4.54, 10.76, 7.99], [13.54, 5.1, 13.83], [7.23, 14.23, 2.98], [1.66, 6.75, 5.14], [9.02, 2.42, 8.56], [5.1, 1.26, 0.21], [10.91, 9.31, 4.27], [10.98, 10.17, 11.1], [1.48, 14.43, 0.59], [13.08, 12.81, 10.02], [10.42, 7.24, 12.95], [4.43, 9.78, 11.4], [13.82, 11.8, 0.74]], "Se": [[2.89, 10.12, 9.64], [6.78, 12.35, 1.63], [7.5, 5.03, 6.48], [4.94, 2.17, 6.03], [7.15, 7.56, 3.68], [6.25, 8.34, 10.8], [9.92, 13.35, 13.58], [5.43, 10.65, 4.7], [9.35, 4.68, 7.86], [2.09, 7.11, 1.86], [10.95, 8.29, 9.63], [12.71, 2.79, 5.16], [13.77, 9.92, 6.55], [4.51, 3.42, 13.89], [9.22, 10.95, 4.58], [3.39, 5.22, 10.19], [3.45, 0.88, 11.19], [12.61, 4.57, 1.49], [9.72, 12.1, 10.5], [1.54, 0.58, 5.39], [3.06, 4.89, 4.48], [10.49, 7.46, 5.72], [1.47, 5.46, 13.57], [0.26, 9.68, 0.22], [1.88, 7.5, 7.4], [12.92, 10.54, 4.39], [12.81, 7.21, 13.09], [9.51, 2.61, 14.15], [13.34, 10.61, 10.86], [14.02, 5.57, 9.9], [12.52, 2.28, 8.95], [10.26, 9.61, 13.28], [12.72, 6.05, 8.02], [0.14, 13.17, 13.19], [7.06, 7.38, 14.34], [10.7, 8.12, 2.22], [4.18, 13.14, 8.02], [7.26, 11.21, 12.6], [5.29, 11.98, 11.56], [9.54, 0.31, 3.11], [6.89, 10.61, 8.48], [2.09, 8.6, 3.71], [0.63, 13.69, 9.08], [5.84, 6.69, 12.45], [9.53, 1.08, 6.68], [13.89, 6.14, 4.53], [9.61, 6.75, 10.78], [9.56, 4.46, 3.39], [0.87, 12.87, 2.26], [3.63, 8.85, 13.48], [3.19, 13.68, 4.41], [6.78, 0.68, 13.1], [7.6, 3.77, 4.48], [8.94, 5.94, 14.3], [1.41, 1.83, 11.94], [12.5, 13.59, 6.06], [4.11, 9.34, 6.13], [1.3, 2.21, 1.32], [10.6, 2.02, 10.3], [11.12, 12.76, 8.7], [7.07, 13.61, 5.26], [3.62, 13.88, 14.19], [11.68, 11.61, 1.68], [13.05, 3.13, 12.65], [3.23, 1.67, 8.99], [5.1, 5.12, 8.56], [5.82, 1.66, 2.44], [6.99, 1.68, 9.52], [12.63, 0.82, 1.34], [7.55, 8.67, 7.36], [12.75, 14.15, 12.08], [1.3, 3.75, 7.1], [3.96, 5.91, 2.53], [1.2, 11.24, 6.13], [2.49, 10.59, 0.15]]}}, "density": {"method": "The volume that VASP's r²SCAN+rVV10 gave after the learned potential's quench.", "known_error": "It was about 4% under the measured density in 32 chalcogenide glasses and films.", "g_per_cm3": 4.27}, "thermal_conductivity": {"method": "Calculated by the harmonic theory of Allen and Feldman, in r²SCAN+rVV10 without spin, by our plane-wave PAW DFT code. That relaxed the cell's atoms again at its volume, to 0.003 eV/Å, and found its force constants by perturbation theory, at 300 eV and Γ. They were interpolated to 4×4×4 wavevectors, with the long-ranged forces of the Born charges. A mode's diffusivity sums its couplings to the others by the heat flux, and we gave that sum's delta function a Gaussian's standard deviation of 0.39 meV, which is four spacings of the lower half of the modes. The modes have Bose–Einstein statistics, and the structure is frozen at every temperature. Anharmonicity, the long free paths of sound waves, any electrons' heat and a film's interfaces are left out.", "known_error": "It usually reads low, and it failed its check on changes. For about 35 chalcogenide glasses and films at room temperature, it gave a median of about 0.75 of the measured value, and 0.6 to 1.15 for eight in ten. Most bulk selenides read about 0.7, as did Ge₂Sb₂Te₅, the best-measured film, while one laboratory's films and two Te-rich glasses mostly read high. It followed the changes among bulk Ge–Ga–Se glasses, but among like tellurides it did worse than assuming none. Other temperatures are unchecked, and many such glasses soften or crystallise below 600 K.", "at_300_k_w_per_m_k": 0.142, "along_x_y_and_z_at_300_k_w_per_m_k": [0.182, 0.132, 0.113], "by_temperature_w_per_m_k": {"100 K": 0.126, "150 K": 0.135, "200 K": 0.139, "250 K": 0.141, "300 K": 0.142, "400 K": 0.144, "500 K": 0.144, "600 K": 0.145}}, "dielectric_response": {"method": "Perturbation theory in r²SCAN+rVV10 by our DFT code, on one shifted k-point, with the ions' part from the harmonic modes at Γ. One soft mode can dominate that part in a cell.", "known_error": "These weren't checked against measurements, and defect levels in a quenched cell's gap can inflate them. In 99 chalcogenide cells the electronic constant was a median 6% above that of a method in VASP, and the static one 9%.", "electronic_dielectric_constant": 6.73, "static_dielectric_constant": 8.96, "mean_born_charges_e": {"Ge": 2.43, "Se": -0.81}}, "run_times": ["r²SCAN+rVV10 relaxation, perturbation theory with a field and Allen–Feldman sums in our DFT code (100 atoms): 934 s on 16 vCPUs (AMD EPYC)."]}